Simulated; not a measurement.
{"formula": "Y2HfSi2", "space_group": "P4/mbm", "property": "plasma frequency and Fermi velocity", "method": {"name": "r²SCAN", "program": "The DFT code and BoltzTraP2 26.3.1", "known_error": "In our tests on 28 metals, its plasma frequencies missed the measured ones by 13% in the median and were mostly too high, most of all in the magnets Fe and FeSn, at 1.7 and 2.6 times the measured."}, "notes": ["BoltzTraP2 interpolated the bands from 110 irreducible k-points. The sums over the Fermi surface are at 300 K, without spin–orbit coupling. The plasma frequency is Drude's, unscreened. All electrons are taken to have one mean free path λ, which isn't calculated. Correlations that make electrons heavier are left out.", "These are the figures of the magnetic order that is given, and can change much with that order."], "caution": "The crystal's structure or ground state is in some doubt; see the notes after the results.", "values": {"plasma_frequency_eV": 2.73, "rms_fermi_velocity_1e5_m_per_s": 2.87, "resistivity_times_mean_free_path_1e-16_ohm_m2": 20.5, "lowest_plasma_frequency_eV": 2.46, "highest_plasma_frequency_eV": 2.85, "resistivity_times_mean_free_path_along_best_axis_1e-16_ohm_m2": 19.4, "resistivity_times_mean_free_path_along_worst_axis_1e-16_ohm_m2": 23.2, "spin_polarisation_of_current_percent": 15}, "structure": {"cell": {"a": 7.216, "c": 4.21}, "sites": [["Y", "4g", 0.1768, 0.6768, 0], ["Hf", "2b", 0, 0, 0.5], ["Si", "4h", 0.3774, 0.8774, 0.5]], "relaxed_in": "r²SCAN", "starting_structure": "a calculated one from the Alexandria database"}, "ground_state": {"method": "r²SCAN", "program": "dft", "energy_above_hull_meV_per_atom": 103, "magnetic_order": "ferromagnetic"}, "notes_on_the_results": {"notes": ["The plasma frequency is 2.85 eV in the ab plane and 2.46 along c, with a root mean square of 2.73.", "The resistivity times λ is 19.4 × 10⁻¹⁶ Ω m² in the ab plane and 23.2 along c, with a harmonic mean of 20.5.", "The mean plasma frequency is 2.07 eV for the majority spin and 1.78 eV for the minority spin, which add in squares. In these sums the two spins have 0.39 and 0.37 states per eV and atom, with root-mean-square velocities of 3.03 and 2.68 × 10⁵ m/s. With one relaxation time, the current's spin polarisation is 15%, in favour of the majority spin.", "The remaining notes are on the crystal's structure and ground state.", "DFT often gives a metal weak moments that the real one lacks, so this one's may not be real."]}, "run_times": {"this_property": ["r²SCAN single point with band energies, 3 runs (10 atoms, 384 k-points, spin-polarised): from 15 s (bands at 48 k-points) to 32 s (bands at 320 k-points) on 16 vCPUs (AMD EPYC), summing to 71 s.", "BoltzTraP2, band interpolation and Boltzmann transport, 2 runs (10 atoms): 3 s (13 bands, 48 irreducible k-points) and 4 s (12 bands, 110 irreducible k-points) on 4 vCPUs (Intel Xeon).", "Together these used 19 vCPU-minutes."]}}